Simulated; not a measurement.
{"material": "amorphous SiO₂/largely crystalline HfO₂ with an oxide layer of Ba, at 3.6×10¹⁴ cations/cm²", "family": "thinner and thicker dipole layers between amorphous silica and largely crystalline hafnia", "design": {"dopant": "Ba", "codopant": null, "share": 50, "cations": 4}, "added_cations_1e14_per_cm2": {"Ba": 3.63}, "method": "Learned potentials made this structure. NEP89 quenched the two films, and PET-MAD relaxed them, and then, with every mass set to 25 u, melted the middle of the stack at 5000 K, held it at 3200 K for 4.5 ps, cooled it to 1400 K in 9 ps and then to 100 K, and relaxed it. r²SCAN at 500 eV (PAW, Γ point, dipole correction) then relaxed it for up to 12 steps, towards 0.12 eV/Å. Atoms tagged 0 stayed where the potentials put them, and those tagged 2 moved as one body. The undoped stacks' and crystalline oxides' values were calculated beforehand in the DFT code, with the same PAW files. A threshold shift is the vacuum step of a blank, which is the same stack with a layer of HfO₂, less this stack's. The blank's layer has as many cations as this one. What HSE06 adds to the blank is taken from a blank with eight. No cell was tested for whether bonds still join the silica to the hafnia.", "check_against_measurements": "At this dose the method failed its check. With La, Al and Y, mean shifts from the blank were 0.165 V off, where predicting no shift gives 0.166, though the three came out in the measured order. From the stack with no layer, which wasn't the check's zero, they were 0.05 V off. The measured values were interpolated or scaled from other doses, and the other elements and quantities are unchecked at this one. No measured shift was compared for Ba.", "limits": "There is no silicon channel, gate metal or fixed charge, and the layer was put at the interface by hand. The potentials have no explicit long-range electrostatics. PET-MAD's energies favour large dipoles more than r²SCAN's do, so it probably exaggerates differences between layers. The slab's free faces can set its gap. The melt's height is fixed by an assumed volume for each oxide, which the added thickness mostly repeats.", "note": "This is one small glass. Its step scatters from glass to glass by 0.6 to 1.2 V, depending on the layer, so only the mean of many is a prediction. A state's shares are as the DFT code divides it among the atoms, and another division would give other shares.", "zero_of_the_shifts": "The blank only adds HfO₂ to HfO₂, which should shift nothing, yet its vacuum step lies 0.21 ± 0.05 V from that of the stack with no layer, for an unknown cause. So the zero of these shifts is unsure by about that much, and those from the blank were mostly more negative than the measured ones.", "threshold_shift_of_all_cells_V": {"mean": -0.871, "standard_error": 0.087, "cells": 127, "mean_from_the_stack_with_no_layer": -0.658}, "r2SCAN": {"vacuum_step_hafnia_less_silica_eV": -0.283, "slab_gap_eV": 3.6, "highest_filled_state_shares": {"Si": 0.0, "O": 0.93, "Hf": 0.05, "Ba": 0.01}, "lowest_empty_state_shares": {"Si": 0.01, "O": 0.47, "Hf": 0.28, "Ba": 0.24}, "threshold_shift_V": -1.881, "largest_force_left_eV_per_angstrom": 0.093, "dopants": {"Ba": {"effective_coordination_number": 5.14, "oxygen_bond_angstrom": 2.684, "share_of_its_oxygens_on_Si": 0.4, "share_of_its_oxygens_on_Hf": 0.6}}, "Si_O_Si_bridges": 46, "oxygens_on_one_Si": 4, "O_O_bonds": 0}, "structure_from_the_learned_potentials": {"cell_angstrom": [10.5, 10.5, 28.0], "elements": "Si Si O O Si O Si O O O O O Si O O O Si O O O O Si O O Si O O O O O Si O O O O O O Si O O Si O O O Si O O O O O O Si O Si O O O Si O Si Si O Si Si Si Si Si O Si O Si O O O O Hf O Hf O O Hf O O Hf Hf Hf O Hf Hf O Hf O O O O O O O O Hf Hf O O O Hf Hf O Hf O O O O O Hf O O Hf Hf O O O Hf O O O O O Hf O O O Hf Hf O O O O Hf Hf Hf O O O O O O O O Ba Ba Ba Ba", "tags": "11101100101010010100111100111001100011101110011100100000011110100000011022212222111112112111122221212221221222112112221111211121112221221121212111111111", "positions_angstrom": [[2.027, 5.949, 12.334], [10.084, 4.187, 11.579], [9.598, 7.614, 9.942], [8.092, 8.083, 7.707], [0.092, 2.385, 8.96], [9.019, 8.661, 12.346], [3.524, 4.917, 7.732], [3.116, 3.634, 6.788], [2.129, 9.188, 10.394], [4.098, 6.416, 5.24], [4.237, 3.321, 11.445], [0.769, 2.7, 5.811], [1.958, 9.118, 12.014], [2.774, 8.664, 6.21], [2.64, 6.227, 7.373], [7.727, 1.694, 9.621], [5.498, 5.743, 5.872], [9.055, 0.802, 11.796], [1.29, 6.825, 5.284], [4.812, 10.078, 5.804], [4.722, 9.429, 10.6], [4.334, 4.76, 10.659], [0.737, 5.374, 11.53], [3.176, 1.042, 10.457], [6.309, 0.128, 5.998], [5.06, 5.32, 7.379], [5.848, 9.093, 13.194], [3.476, 5.838, 11.509], [3.508, 4.56, 9.287], [6.863, 2.955, 7.442], [2.055, 2.389, 6.767], [5.278, 1.991, 9.391], [3.308, 9.676, 12.774], [10.346, 6.828, 7.626], [1.585, 2.335, 8.326], [8.13, 5.674, 8.72], [0.73, 10.025, 12.536], [8.758, 0.614, 10.204], [5.233, 0.989, 12.045], [6.619, 6.899, 5.816], [9.636, 10.158, 12.824], [10.113, 0.854, 9.337], [7.324, 7.113, 10.922], [3.594, 10.123, 8.239], [2.75, 7.057, 5.979], [8.551, 4.773, 11.204], [5.931, 5.046, 10.388], [8.05, 9.653, 10.124], [6.418, 1.572, 5.239], [9.166, 7.465, 5.385], [9.06, 10.4, 14.272], [3.431, 10.082, 6.633], [10.021, 4.987, 5.874], [7.791, 7.989, 6.099], [2.642, 0.963, 6.269], [6.151, 4.342, 5.265], [6.517, 0.387, 7.584], [4.885, 9.85, 12.208], [1.783, 7.588, 12.515], [3.401, 10.037, 9.827], [4.537, 1.852, 10.83], [9.66, 3.036, 7.794], [7.475, 5.58, 10.284], [9.029, 7.041, 8.546], [10.364, 6.546, 6.015], [6.956, 3.012, 5.808], [6.589, 1.735, 8.469], [8.534, 3.008, 5.412], [9.867, 3.431, 6.22], [10.088, 3.444, 12.983], [8.451, 8.277, 10.876], [7.341, 9.453, 5.546], [5.976, 7.411, 22.755], [8.368, 9.16, 20.747], [3.168, 0.41, 22.702], [5.572, 4.13, 16.977], [5.647, 2.16, 20.944], [9.785, 0.407, 21.233], [5.976, 0.411, 22.755], [3.119, 9.161, 20.745], [0.335, 7.366, 17.606], [1.163, 0.634, 15.253], [6.048, 3.82, 15.201], [3.026, 2.302, 18.484], [0.43, 3.992, 17.545], [7.12, 9.16, 22.332], [9.587, 5.669, 17.151], [8.298, 2.041, 18.492], [4.534, 7.41, 21.228], [1.57, 5.774, 17.063], [2.868, 9.232, 18.578], [1.716, 3.99, 19.055], [4.323, 9.123, 17.121], [5.647, 5.66, 20.943], [3.118, 2.161, 20.746], [0.726, 0.407, 22.758], [3.118, 5.664, 20.746], [2.234, 5.377, 13.799], [8.416, 3.911, 22.707], [8.137, 5.6, 18.584], [1.872, 5.657, 22.333], [5.976, 3.911, 22.756], [0.397, 9.159, 20.945], [6.807, 9.096, 17.061], [7.121, 5.66, 22.333], [1.871, 2.158, 22.333], [9.499, 3.892, 19.087], [7.121, 2.159, 22.333], [0.726, 3.908, 22.761], [3.167, 3.91, 22.701], [7.227, 1.493, 16.818], [4.256, 7.414, 19.138], [8.368, 2.161, 20.748], [5.628, 7.466, 17.675], [6.971, 0.358, 19.04], [3.168, 7.411, 22.704], [9.784, 7.408, 21.233], [4.535, 3.911, 21.229], [1.597, 8.835, 16.904], [6.826, 5.977, 16.98], [7.096, 3.807, 18.333], [2.944, 5.678, 18.649], [0.396, 5.658, 20.946], [1.765, 7.452, 19.018], [9.518, 7.426, 19.123], [9.551, 8.997, 17.015], [0.396, 2.158, 20.948], [5.672, 0.394, 17.543], [4.613, 2.155, 17.172], [1.826, 0.52, 18.309], [0.728, 7.408, 22.758], [1.873, 9.157, 22.332], [9.784, 3.908, 21.234], [9.856, 2.209, 17.081], [8.417, 7.41, 22.708], [8.417, 0.409, 22.705], [4.238, 0.402, 19.082], [8.23, 9.186, 18.65], [4.536, 0.412, 21.23], [0.368, 0.251, 16.877], [5.646, 9.161, 20.942], [9.523, 0.343, 19.001], [8.368, 5.662, 20.748], [4.262, 4.019, 18.983], [0.008, 3.244, 10.307], [1.993, 2.919, 16.81], [4.293, 5.899, 17.022], [7.043, 7.418, 19.055], [3.012, 7.518, 15.048], [2.06, 2.656, 14.132], [7.975, 2.431, 14.37], [7.699, 8.278, 14.722]]}, "structure_after_r2SCAN": {"cell_angstrom": [10.5, 10.5, 28.0], "elements": "Si Si O O Si O Si O O O O O Si O O O Si O O O O Si O O Si O O O O O Si O O O O O O Si O O Si O O O Si O O O O O O Si O Si O O O Si O Si Si O Si Si Si Si Si O Si O Si O O O O Hf O Hf O O Hf O O Hf Hf Hf O Hf Hf O Hf O O O O O O O O Hf Hf O O O Hf Hf O Hf O O O O O Hf O O Hf Hf O O O Hf O O O O O Hf O O O Hf Hf O O O O Hf Hf Hf O O O O O O O O Ba Ba Ba Ba", "tags": "11101100101010010100111100111001100011101110011100100000011110100000011022212222111112112111122221212221221222112112221111211121112221221121212111111111", "positions_angstrom": [[2.015, 5.99, 12.218], [10.099, 4.223, 11.528], [9.582, 7.644, 9.933], [8.092, 8.083, 7.707], [0.09, 2.373, 8.952], [8.986, 8.717, 12.317], [3.524, 4.917, 7.732], [3.116, 3.634, 6.788], [2.08, 9.236, 10.322], [4.098, 6.416, 5.24], [4.254, 3.331, 11.435], [0.769, 2.7, 5.811], [1.907, 9.151, 11.936], [2.774, 8.664, 6.21], [2.64, 6.227, 7.373], [7.724, 1.722, 9.615], [5.498, 5.743, 5.872], [9.042, 0.848, 11.766], [1.29, 6.825, 5.284], [4.812, 10.078, 5.804], [4.694, 9.431, 10.566], [4.345, 4.767, 10.641], [0.754, 5.395, 11.388], [3.166, 1.068, 10.436], [6.309, 0.128, 5.998], [5.06, 5.32, 7.379], [5.795, 9.05, 13.152], [3.486, 5.878, 11.437], [3.514, 4.533, 9.275], [6.863, 2.955, 7.442], [2.055, 2.389, 6.767], [5.271, 1.992, 9.375], [3.264, 9.684, 12.702], [10.346, 6.828, 7.626], [1.585, 2.335, 8.326], [8.13, 5.674, 8.72], [0.69, 10.039, 12.48], [8.746, 0.629, 10.185], [5.22, 0.974, 12.02], [6.619, 6.899, 5.816], [9.612, 10.213, 12.808], [10.097, 0.843, 9.303], [7.31, 7.129, 10.895], [3.594, 10.123, 8.239], [2.75, 7.057, 5.979], [8.557, 4.799, 11.188], [5.939, 5.039, 10.373], [8.02, 9.68, 10.1], [6.418, 1.572, 5.239], [9.166, 7.465, 5.385], [9.035, 10.463, 14.247], [3.431, 10.082, 6.633], [10.021, 4.987, 5.874], [7.791, 7.989, 6.099], [2.642, 0.963, 6.269], [6.151, 4.342, 5.265], [6.517, 0.387, 7.584], [4.856, 9.838, 12.174], [1.719, 7.613, 12.382], [3.38, 10.06, 9.814], [4.534, 1.858, 10.816], [9.66, 3.036, 7.794], [7.471, 5.593, 10.274], [9.029, 7.041, 8.546], [10.364, 6.546, 6.015], [6.956, 3.012, 5.808], [6.589, 1.735, 8.469], [8.534, 3.008, 5.412], [9.867, 3.431, 6.22], [10.125, 3.542, 12.953], [8.423, 8.307, 10.857], [7.341, 9.453, 5.546], [5.84, 7.67, 22.445], [8.232, 9.419, 20.437], [3.032, 0.669, 22.392], [5.465, 4.359, 16.676], [5.511, 2.42, 20.634], [9.649, 0.666, 20.923], [5.839, 0.67, 22.445], [2.982, 9.421, 20.435], [0.22, 7.608, 17.332], [1.093, 0.869, 14.976], [5.97, 4.036, 14.908], [2.898, 2.541, 18.188], [0.31, 4.24, 17.226], [6.983, 9.419, 22.022], [9.46, 5.929, 16.824], [8.179, 2.299, 18.191], [4.398, 7.67, 20.918], [1.461, 6.024, 16.766], [2.735, 9.492, 18.277], [1.582, 4.234, 18.748], [4.197, 9.368, 16.834], [5.511, 5.919, 20.633], [2.982, 2.421, 20.436], [0.59, 0.666, 22.448], [2.982, 5.923, 20.436], [2.211, 5.442, 13.686], [8.28, 4.171, 22.397], [8.022, 5.862, 18.276], [1.735, 5.917, 22.023], [5.839, 4.171, 22.446], [0.26, 9.418, 20.635], [6.687, 9.344, 16.777], [6.985, 5.919, 22.023], [1.735, 2.418, 22.023], [9.377, 4.153, 18.764], [6.984, 2.419, 22.023], [0.59, 4.168, 22.451], [3.03, 4.17, 22.391], [7.098, 1.751, 16.537], [4.115, 7.661, 18.83], [8.232, 2.421, 20.438], [5.505, 7.721, 17.403], [6.838, 0.62, 18.742], [3.032, 7.67, 22.394], [9.647, 7.667, 20.923], [4.399, 4.171, 20.919], [1.466, 9.079, 16.611], [6.724, 6.258, 16.664], [6.978, 4.072, 18.026], [2.823, 5.91, 18.355], [0.26, 5.918, 20.636], [1.634, 7.7, 18.73], [9.379, 7.658, 18.821], [9.422, 9.202, 16.746], [0.259, 2.418, 20.638], [5.548, 0.636, 17.245], [4.483, 2.402, 16.853], [1.683, 0.77, 17.999], [0.591, 7.668, 22.448], [1.736, 9.416, 22.022], [9.648, 4.167, 20.924], [9.721, 2.459, 16.749], [8.281, 7.67, 22.398], [8.281, 0.668, 22.396], [4.1, 0.664, 18.766], [8.102, 9.443, 18.357], [4.399, 0.671, 20.92], [0.233, 0.469, 16.56], [5.51, 9.42, 20.632], [9.394, 0.597, 18.676], [8.232, 5.922, 20.438], [4.138, 4.262, 18.676], [-0.012, 3.222, 10.296], [1.882, 3.166, 16.524], [4.192, 6.12, 16.734], [6.904, 7.668, 18.774], [2.959, 7.649, 14.882], [2.195, 2.797, 13.994], [7.977, 2.568, 14.228], [7.735, 8.208, 14.663]]}, "run_times": ["melt and quench of 2 cells with the learned potential PET-MAD, 64 runs (152 atoms): 2,449 to 5,325 s each on 4 vCPUs (AMD EPYC, Intel Xeon).", "r²SCAN relaxation, 127 runs (152 atoms): 85 to 1,193 s each on 16 vCPUs (AMD EPYC, Intel Xeon).", "HSE06 single point, 4 runs (152 atoms): 328 to 542 s each on 16 vCPUs (AMD EPYC)."]}